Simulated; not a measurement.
{"formula": "BaYFe2O5", "space_group": "P4/mmm", "property": "magnetocrystalline anisotropy and orbital moments", "method": {"name": "r²SCAN with spin–orbit coupling, by second variation with a local stand-in for r²SCAN's exchange–correlation kernel in the spins' response", "program": "dft", "known_error": "On insulators with first-row d³ or high-spin d⁵ ions in our tests, it missed the measured anisotropy by up to 0.35 meV per magnetic atom."}, "notes": ["Spin–orbit coupling is added to the collinear state by second variation. In r²SCAN the spin moments within atomic spheres are Fe ±3.56 μB. This calculation leaves out the U, so its moments and gap differ from the ground state's. Without spin–orbit coupling, and on a rough k-mesh, the gap is about 0.6 eV.", "Orbital moments are means over a site's atoms, within atomic spheres, in second variation, and positive where parallel to the atom's spin.", "None of the insulators with first-row d³ or high-spin d⁵ ions that we set against measurement had a measured anisotropy over 0.3 meV per magnetic atom. Where the calculated one was larger, PBE and r²SCAN have differed by as much as a factor of two or three.", "The finest k-mesh has 600 points, with 131 empty bands and a smearing of 0.05 eV.", "The anisotropy is for 0 K, and includes the dipolar energy. We haven't tested the orbital moments against measurements.", "The remaining notes are on the crystal's structure and ground state.", "A measured crystal that otherwise matches it is reported with a distortion to a lower symmetry, which the calculated one lacks.", "In our tests on oxides, the gap in r²SCAN with a U missed measured ones by 0.5 eV on average, and was about as often too wide as too narrow.", "r²SCAN+U can choose the wrong magnetic order, or give one to a crystal that really has none."], "caution": "The crystal's structure or ground state is in some doubt; see the notes after the results.", "values": {"anisotropy_constant_MJ_per_m3": -1.93, "anisotropy_energy_meV_per_magnetic_atom": -0.7, "easy_plane_at_right_angles_to": "c", "direction_is_clear_of_the_known_error": true, "orbital_moments_μB": {"spins along c": {"Fe": 0.012}, "spins along a": {"Fe": 0.038}}}, "structure": {"cell": {"a": 3.931, "c": 7.463}, "sites": [["Ba", "1a", 0, 0, 0], ["Y", "1b", 0, 0, 0.5], ["Fe", "2h", 0.5, 0.5, 0.2726], ["O", "1c", 0.5, 0.5, 0], ["O", "4i", 0, 0.5, 0.312]], "relaxed_in": "r²SCAN+U (U = 2.5 eV on Fe)", "starting_structure": "a calculated one from the Materials Project"}, "ground_state": {"method": "r²SCAN+U", "program": "dft", "energy_above_hull_meV_per_atom": 36, "magnetic_order": "antiferromagnetic"}, "notes_on_the_results": {"notes": ["In the calculated order, spins are parallel out to 3.39 Å, and opposed in all of the Fe–Fe pairs at 3.93 Å and in all at 4.07 Å. The real crystal's pattern can be another.", "The spins lie in the plane at right angles to c. Along c they cost 0.70 meV per magnetic atom more, so K = −1.93 MJ/m³.", "In meV per magnetic atom, the energy along a less that along c is made of −0.74 from spin–orbit coupling in second variation and +0.04 from the dipolar fields of every atom's moment, an anion's too (without a sample's shape). Half the change in each element's spin–orbit energy is Ba +0.01, Y −0.01, Fe −0.75, O +0.02. That splits what two elements cause together equally between them, and would add up to the first part if second order were exact.", "The remaining notes are on the crystal's structure and ground state.", "Another structure of this formula, one from the Materials Project in space group Pmma, lies 17 meV per atom below the crystal.", "The lowest calculated mixture of competing phases rests on the fitted energy of Fe, with which that metal's compounds are usually off by 0.1 eV for each of its atoms, and seldom by over 0.3. Alloys and other metal-rich compounds of Fe are left out in r²SCAN+U, and one of them might lower the mixture."]}, "run_times": {"this_property": ["r²SCAN single point with force-theorem magnetic anisotropy (18 atoms, 75 k-points, spin-polarised): 58 s on 4 vCPUs (AMD EPYC).", "r²SCAN single point with force-theorem magnetic anisotropy (18 atoms, 75 k-points, 600-point k-mesh for the non-self-consistent bands, spin-polarised): 59 s on 16 vCPUs (AMD EPYC).", "pymatgen, Ewald sums of magnetic dipoles: 1 s on 4 vCPUs (AMD EPYC).", "Together these used 20 vCPU-minutes."]}}